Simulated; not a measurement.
{"formula": "Gd3FeAlS7", "space_group": "P6_3", "property": "electronic permittivity and Born charges", "method": {"name": "HSE06 perturbation theory, with the ions held, on the structure from r²SCAN, in its magnetic order and averaged over that order's domains", "program": "dft", "known_error": "In our tests of HSE06 on 15 magnetic insulators, beside four in which it gave no value or didn't finish, the electronic permittivity was typically 6% from the measured one, and no crystal's mean error was much over 10%, except in two compounds of Eu, whose values were 20 and 51% too high."}, "notes": ["The indices and the reflectance, at normal incidence, hold well below the gap and above the vibrations, and the polarisability is by Clausius and Mossotti's relation. A single permittivity is a mean over directions, and the single index and the reflectance follow from the mean electronic permittivity. The principal indices are listed lowest first, and the birefringence is their spread.", "Tensors have x along a and y in the plane of a and b, and a Born tensor is that of the atom at its site's listed position, with a row for each direction of the field. An element's sites are numbered in the structure's order.", "The structure's stability wasn't tested in HSE06.", "The remaining notes are on the crystal's structure and ground state.", "r²SCAN can choose the wrong magnetic order, or give one to a crystal that really has none."], "caution": "Some of these results are doubtful; see the notes after them.", "values": {"electronic_permittivity": 6.42, "refractive_index": 2.53, "principal_refractive_indices": [2.529, 2.529, 2.547], "birefringence": 0.018, "reflectance_below_the_gap": 0.189, "electronic_polarisability_Å3_per_formula_unit": 38.6, "electronic_permittivity_tensor": [[6.39, 0, 0], [0, 6.39, 0], [0, 0, 6.49]], "born_charges_e": [{"site": "Gd", "mean": 4.08, "tensor": [[3.51, -0.17, 0.18], [-0.08, 5.01, 0.54], [0.2, 0.03, 3.72]]}, {"site": "Fe", "mean": 1.94, "tensor": [[1.61, 0.01, 0], [-0.01, 1.61, 0], [0, 0, 2.59]]}, {"site": "Al", "mean": 2.61, "tensor": [[2.41, 0.05, 0], [-0.05, 2.41, 0], [0, 0, 3.02]]}, {"site": "S1", "mean": -2.36, "tensor": [[-2.22, -0.01, 0], [0.01, -2.22, 0], [0, 0, -2.65]]}, {"site": "S2", "mean": -2.32, "tensor": [[-2.52, 0.25, 0.23], [0.28, -2.42, -0.13], [0.37, -0.11, -2.02]]}, {"site": "S3", "mean": -2.49, "tensor": [[-2.56, -0.04, 0.12], [-0.13, -2.22, -0.42], [0.06, -0.23, -2.69]]}]}, "structure": {"cell": {"a": 9.702, "c": 6.155}, "sites": [["Gd", "6c", 0.1531, 0.3773, 0], ["Fe", "2a", 0, 0, 0.3249], ["Al", "2b", "1/3", "2/3", 0.4238], ["S", "2b", "1/3", "2/3", 0.7859], ["S", "6c", 0.0924, 0.5706, 0.2719], ["S", "6c", 0.1, 0.2357, 0.5839]], "relaxed_in": "r²SCAN", "starting_structure": "a calculated one from the Open Quantum Materials Database"}, "ground_state": {"method": "r²SCAN", "program": "dft", "energy_above_hull_meV_per_atom": 8, "magnetic_order": "ferrimagnetic", "kind_of_order_is_decided_in_this_method": false}, "notes_on_the_results": {"notes": ["The field's k-mesh was a little too coarse. So HSE06's response is corrected by half of the change that PBEsol+U shows from that mesh to a converged one, since HSE06's electronic permittivity changed by about that share in our tests. Uncorrected, the mean electronic permittivity is 6.36.", "Where the gap without exact exchange is narrow or closed, as it is here, HSE06's electronic permittivity can be far off.", "The remaining notes are on the crystal's structure and ground state.", "The magnetic order is undecided, since the lowest states are too close to rank with confidence.", "In its magnetic order, a distortion strains the crystal by up to 0.4% and shifts atoms by up to 0.03 Å, which is averaged out in the structure that is given.", "Without a U, the gap in r²SCAN of a compound with moments on an open d shell can be several times too narrow."]}, "run_times": {"this_property": ["HSE06 single point (24 atoms, 24 k-points, spin-polarised): 4.2 min on 16 vCPUs (AMD EPYC).", "HSE06 DFPT permittivity and Born charges with their ground state, with its SCF unconverged (24 atoms, 24 k-points, spin-polarised): 2.4 min on 32 vCPUs (AMD EPYC).", "HSE06 DFPT permittivity and Born charges with their ground state (24 atoms, 24 k-points, spin-polarised): 5.3 h on 32 vCPUs (AMD EPYC).", "PBEsol+U single point, 3 runs (24 atoms, spin-polarised): from 22 s (24 k-points) to 47 s (80 k-points) on 16 vCPUs (AMD EPYC), summing to 1.7 min.", "PBEsol+U single point, 2 runs (24 atoms, 12 k-points, spin-polarised, light settings): 55 to 60 s each on 4 vCPUs (Intel Xeon).", "PBEsol+U search for the lowest filling of the orbitals, 2 runs (24 atoms, 8 k-points, spin-polarised, light settings): 1.9 to 3.0 min each on 4 vCPUs.", "PBEsol+U single point with band energies, 3 runs (24 atoms, 80 k-points, spin-polarised): from 46 s (bands at 15 k-points) to 98 s (bands at 61 k-points) on 16 vCPUs (AMD EPYC), summing to 3.9 min.", "PBEsol+U DFPT permittivity and Born charges with their ground state, with its SCF unconverged, 2 runs (24 atoms, spin-polarised): 5.3 min (60 k-points) and 7.0 min (24 k-points) on 16 vCPUs.", "PBEsol+U DFPT permittivity and Born charges with their ground state, 2 runs (24 atoms, spin-polarised): 59 min (24 k-points) and 2.8 h (60 k-points) on 16 vCPUs (Intel Xeon).", "Together these used 240 vCPU-hours."]}}